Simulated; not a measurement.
{"formula": "Mn2ZnN", "space_group": "R3m", "property": "magnetic ground state among collinear orders", "method": {"name": "r²SCAN", "program": "dft", "known_error": "On metals of V to Ni other than oxides and halides in our tests, it told rightly whether a magnet has a net moment or is an antiferromagnet in 82 of 96, made strong magnets' net moments 14% too large on average, and gave moments to 13 of 22 that have no magnetic order. Its competing phases and elements may have used any of our builds. Put on one zero, their energies agreed within 0.13 meV per atom in nine of ten, but about one magnetic run in fifty ended in another state."}, "notes": ["The moments are spins alone, and a site's is that within a sphere whose radius is about 0.4 of its atom's shortest bond.", "A label such as Mn1 counts that element's sites, in the structure's order.", "Plain r²SCAN's moments in the antiferromagnetic metals that we tested were about right where the measured ones are large, but 1 to 2 μB too high where those are about 2 μB or less. Plain r²SCAN also gives moments, small or large, to many metals that have no magnetic order.", "r²SCAN's large moments on Mn made several metals' volumes over 5% too large in our tests."], "caution": "Some of these results are doubtful; see the notes after them.", "values": {"magnetic_order": "antiferromagnetic", "kind_of_order_is_decided_in_this_method": true, "net_moment_μB_per_formula_unit": 0.0, "site_moments_μB": {"Mn1": [3.18, -3.18], "Mn2": [3.24, -3.24], "Zn": [0.03, -0.03]}, "list_of_orders": [{"order": "the ground state's order (spins opposed in 2/3 of the Mn1–Mn2 pairs at 2.86 Å, 1/3 at 4.07 Å and none at 4.31 Å)", "energy_meV_per_magnetic_atom": -281}, {"order": "spins opposed in 2/3 of the Mn1–Mn2 pairs at 2.86 Å, none at 4.07 Å and none at 4.31 Å", "energy_meV_per_magnetic_atom": -270}, {"order": "spins opposed in 2/3 of the Mn1–Mn2 pairs at 2.86 Å, none at 4.07 Å and all at 4.31 Å", "energy_meV_per_magnetic_atom": -262}, {"order": "spins opposed in 1/3 of the Mn1–Mn2 pairs at 2.86 Å, all at 4.07 Å and none at 4.31 Å", "energy_meV_per_magnetic_atom": -229}, {"order": "parallel spins", "energy_meV_per_magnetic_atom": 0}]}, "structure": {"cell": {"a": 2.894, "c": 19.89}, "sites": [["Mn", "3a", 0, 0, 0], ["Mn", "3a", 0, 0, 0.2165], ["Zn", "3a", 0, 0, 0.4406], ["N", "3a", 0, 0, 0.6089]], "relaxed_in": "r²SCAN", "starting_structure": "a calculated one from the Alexandria database"}, "ground_state": {"method": "r²SCAN", "program": "dft", "energy_above_hull_meV_per_atom": 49}, "notes_on_the_results": {"notes": ["By their coarse meshes of k-points, the list's energies can be several meV off.", "Another structure of this formula, one from OQMD in space group Cmcm, lies 33 meV per atom below the crystal.", "Spins are opposed in 2/3 of the Mn1–Mn2 pairs at 2.86 Å and in 2/3 of the Mn1–Mn1 pairs at 2.89 Å. The pairs that N bridges at over 140° are Mn–N–Mn at 4.07 Å (179°), 1/3 opposed.", "This is the lowest state found from 28 collinear starts. The list's distances and energies, per Mn, are from rougher runs with fewer k-points, on one structure close to the final one. With the two compared states relaxed and with the full k-points, this state lies 241 meV per Mn below parallel spins. The list leaves out further states, from −203 up.", "In its magnetic order, a distortion strains the crystal by up to 1.3% and shifts atoms by up to 0.02 Å, which is averaged out in the structure that is given. Before that averaging, Mn1 has 3 N (2 at 2.01 and 1 at 2.06 Å); Mn2 has 3 N (1 at 2.02, 1 at 2.03 and 1 at 2.07 Å)."]}}